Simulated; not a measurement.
{"formula": "Rb3(B12H12)Br", "space_group": "R-3m", "property": "Seebeck coefficient against doping and temperature", "of": {"carriers": "holes"}, "method": {"name": "Boltzmann equation at a constant relaxation time, on HSE06's bands with spin–orbit coupling, as our own script fitted them to its levels and r²SCAN's", "program": "The DFT code and BoltzTraP2 26.3.1", "known_error": "In our only tests with gaps over 1 eV in r²SCAN, on three oxides and TiCoSb, whose gaps reach 2.2 eV, it fell short of all 14 measured coefficients, typically by a third."}, "notes": ["BoltzTraP2 interpolated the bands from 76 k-points that symmetry leaves distinct, and misses further points near the edges by about 1 meV.", "Each mass is that of one parabolic band with as many holes and the same conductivity or Seebeck coefficient.", "The values without an axis are for grains of all orientations side by side.", "While one sign of carrier conducts, the coefficient depends on how the relaxation time changes with energy, and not on its length. The second set of values has scattering in proportion to the density of states, which in doped crystals missed measurements by more, nearly always falling short, and sometimes had the wrong sign.", "The highest power factor is sought among the dopings of 10¹⁷ to 10²¹ per cm³ that give the coefficient the carriers' own sign, and leave the Fermi level within 0.5 eV of the gap.", "Doping only moves the Fermi level in the static crystal's bands, which is crude at 10²¹ per cm³. Phonon drag and polarons are left out, and whether the crystal can be so doped or so heated isn't calculated.", "The remaining notes are on the crystal's structure and ground state.", "The gap in r²SCAN is typically 20 to 30% too narrow, by our tests."], "values": {"net_doping_per_cm3": [1e+18, 1e+19, 1e+20, 1e+21], "seebeck_coefficient_microvolt_per_K": {"300 K": [712, 513, 316, 123], "600 K": [765, 567, 368, 169], "900 K": [788, 590, 391, 190]}, "seebeck_coefficient_with_scattering_by_density_of_states_microvolt_per_K": {"300 K": [664, 466, 271, 96], "600 K": [743, 544, 347, 153], "900 K": [777, 579, 381, 183]}, "seebeck_coefficient_by_axis_microvolt_per_K": {"a": {"300 K": [706, 507, 310, 117], "600 K": [761, 563, 364, 166], "900 K": [787, 588, 390, 189]}, "c": {"300 K": [733, 535, 337, 141], "600 K": [777, 578, 380, 178], "900 K": [792, 594, 395, 192]}}, "conductivity_over_relaxation_time_1e18_per_ohm_m_s": {"300 K": [0.007, 0.07, 0.68, 5.6], "600 K": [0.0044, 0.044, 0.43, 3.8], "900 K": [0.0032, 0.032, 0.31, 2.8]}, "conductivity_over_relaxation_time_by_axis_1e18_per_ohm_m_s": {"a": {"300 K": [0.0083, 0.083, 0.81, 6.4], "600 K": [0.005, 0.05, 0.49, 4.2], "900 K": [0.0036, 0.036, 0.35, 3.1]}, "c": {"300 K": [0.0044, 0.044, 0.44, 4.0], "600 K": [0.0032, 0.032, 0.32, 2.9], "900 K": [0.0024, 0.024, 0.24, 2.2]}}, "fermi_level_below_the_valence_band_top_eV": {"300 K": [-0.16, -0.1, -0.04, 0.03], "600 K": [-0.37, -0.26, -0.14, 0.0], "900 K": [-0.6, -0.42, -0.24, -0.05]}, "conductivity_mass_in_electron_masses": {"300 K": [4.0, 4.0, 4.1, 5.0], "600 K": [6.4, 6.4, 6.5, 7.4], "900 K": [8.9, 8.9, 9.0, 10]}, "seebeck_mass_in_electron_masses": {"300 K": [5.4, 5.4, 5.4, 4.6], "600 K": [4.1, 4.1, 4.1, 3.6], "900 K": [3.3, 3.3, 3.2, 2.9]}, "highest_power_factor_over_relaxation_time_1e10_W_per_m_K2_s": {"300 K": 10, "600 K": 11, "900 K": 10}, "doping_at_that_power_factor_per_cm3": {"300 K": 5e+20, "600 K": 7e+20, "900 K": 9e+20}, "seebeck_coefficient_at_that_power_factor_microvolt_per_K": {"300 K": 186, "600 K": 196, "900 K": 200}, "gap_of_these_bands_eV": 5.99}, "structure": {"cell": {"a": 10.175, "c": 11.386}, "sites": [["Rb", "9d", 0.5, 0, 0.5], ["B", "18h", 0.058, 0.942, 0.3822], ["B", "18h", 0.0941, 0.9059, 0.528], ["H", "18h", 0.0991, 0.9009, 0.2988], ["H", "18h", 0.1608, 0.8392, 0.5493], ["Br", "3a", 0, 0, 0]], "relaxed_in": "r²SCAN", "starting_structure": "a calculated one from the Materials Project"}, "ground_state": {"method": "r²SCAN", "program": "dft", "energy_above_hull_meV_per_atom": 0, "magnetic_order": "none"}, "notes_on_the_results": {"notes": ["The bands are r²SCAN's, corrected by a fit to HSE06's own levels at 36 k-points. Near the edges the fit misses a point that is left out of it by about 2 meV, on average.", "The bands have a gap of 5.99 eV, against a gap of 5.33 eV in r²SCAN with spin–orbit coupling.", "Within 0.3 eV of their top, the valence bands have maxima at the zone-boundary point k = (0.5, 0, 0.5) (3 valleys) and at Γ (one valley, 0.10 eV lower). Here k is in the reciprocal axes of the conventional cell. Valleys with a barrier of under 15 meV between them count as one."]}, "run_times": {"this_property": ["r²SCAN+SOC single point with band energies, 4 runs (28 atoms, 32 k-points): from 10 s (bands at 6 k-points) to 22 s (bands at 23 k-points) on 16 vCPUs (Intel Xeon), summing to 69 s.", "Gaussian-process model of a hybrid's correction to the bands, 3 runs: 1 to 2 s each on 4 vCPUs (Intel Xeon), summing to 4 s.", "HSE06+SOC single point with band energies, 2 runs (28 atoms, 3×3×3 k-mesh, light settings): 2.8 min (bands at 12 k-points) and 4.4 min (bands at 18 k-points) on 16 vCPUs (Intel Xeon).", "BoltzTraP2, band interpolation and Boltzmann transport (28 atoms, 15 bands, 76 irreducible k-points): 4 s on 4 vCPUs (Intel Xeon).", "BoltzTraP2, band interpolation and search for valleys (28 atoms, 15 bands, 76 irreducible k-points): 2 s on 4 vCPUs (Intel Xeon).", "Together these used 2.2 vCPU-hours."]}}